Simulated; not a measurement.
{"material": "amorphous SiO₂/largely crystalline HfO₂ with an oxide layer of 50% Hg and 50% Yb", "family": "dipole layers between amorphous silica and largely crystalline hafnia", "design": {"dopant": "Yb", "codopant": "Hg", "share": 50}, "added_cations_1e14_per_cm2": {"Hg": 3.63, "Yb": 3.63}, "method": "Learned potentials made this structure. NEP89 quenched the two films, and PET-MAD relaxed them, and then, with every mass set to 25 u, melted the middle of the stack at 5000 K, held it at 3200 K for 4.5 ps, cooled it to 1400 K in 9 ps and then to 100 K, and relaxed it. r²SCAN in VASP at 420 eV (PAW, Γ point, dipole correction) then relaxed it for up to 12 steps, towards 0.12 eV/Å. Atoms tagged 0 stayed where the potentials put them, and those tagged 2 moved as one body. A threshold shift is the vacuum step of a blank, which is the same stack with a layer of HfO₂, less this stack's. The learned potential is poor for open 4f shells, so it melted Lu in place of Yb, and only the DFT relaxation tells the two apart. There Yb is trivalent, with its 4f electrons held in the core, so their levels are left out of the gap. Our DFT code has no PAW file of Eu, Gd or Yb with 4f in the core, so VASP calculated these cells. The undoped ones are our DFT code's.", "check_against_measurements": "This method missed its check: for six elements, differences between mean shifts were 0.32 V off, where 0.25 was allowed and predicting no change gives 0.44. That supports a large change's direction, and not its size. The other quantities are unchecked. No measured shift was compared for Hg. No measured shift was compared for Yb.", "limits": "There is no silicon channel, gate metal or fixed charge, and the layer was put at the interface by hand. The potentials have no explicit long-range electrostatics. PET-MAD's energies favour large dipoles more than r²SCAN's do, so it probably exaggerates differences between layers. The slab's free faces can set its gap. The melt's height is fixed by an assumed volume for each oxide, which the added thickness mostly repeats.", "note": "This is one small glass. Its step scatters from glass to glass by 0.6 to 1.2 V, depending on the layer, so only the mean of many is a prediction. A state's shares are of its weight inside VASP's PAW spheres, and another division would give other shares.", "zero_of_the_shifts": "The blank only adds HfO₂ to HfO₂, which should shift nothing, yet its vacuum step lies 0.26 ± 0.05 V from that of the stack with no layer, for an unknown cause. So the zero of these shifts is unsure by about that much, and those from the blank were mostly more negative than the measured ones.", "r2SCAN": {"vacuum_step_hafnia_less_silica_eV": -1.773, "slab_gap_eV": 2.407, "highest_filled_state_shares": {"O": 0.95, "Si": 0.01, "Hf": 0.0, "Hg": 0.02, "Yb": 0.03}, "lowest_empty_state_shares": {"O": 0.41, "Si": 0.01, "Hf": 0.05, "Hg": 0.46, "Yb": 0.07}, "threshold_shift_V": -0.057, "largest_force_left_eV_per_angstrom": 0.844, "dopants": {"Hg": {"effective_coordination_number": 2.53, "oxygen_bond_angstrom": 2.152, "share_of_its_oxygens_on_Si": 0.44, "share_of_its_oxygens_on_Hf": 0.56}, "Yb": {"effective_coordination_number": 4.82, "oxygen_bond_angstrom": 2.168, "share_of_its_oxygens_on_Si": 0.45, "share_of_its_oxygens_on_Hf": 0.6}}, "Si_O_Si_bridges": 42, "oxygens_on_one_Si": 12, "O_O_bonds": 0}, "structure_from_the_learned_potentials": {"cell_angstrom": [10.5, 10.5, 29.0], "elements": "O O Si O O Si O O O O Si Si O Si O O Si Si Si O Si O O O Si Si O O O O Si Si O O O O Si O O O O O Si O Si Si O Si O O O O Si O O O O O O O O Si O Si Si Si O O Si O O O O O Hf O O O O O O Hf Hf Hf Hf O Hf Hf O O O O O O O Hf O Hf O O O O O O Hf O Hf Hf O O Hf O Hf O O O O O Hf Hf Hf O O Hf O O O Hf O O O Hf Hf O O Hf O O O O Hf Hf O O O O Hg O Hg O O Yb O Hg Yb Yb O Yb O Hg O O", "tags": "100111001101111001110010100101000110100000010100001100010110011111110101211221212111122111112222212112211222112221221111111122221112212212112222111111111111111111", "positions_angstrom": [[2.875, 3.584, 11.817], [4.109, 6.675, 7.363], [1.584, 4.051, 7.886], [0.83, 2.171, 10.945], [7.858, 6.578, 10.256], [1.477, 3.715, 10.969], [2.352, 7.379, 5.61], [8.678, 5.124, 7.503], [3.842, 9.593, 9.932], [8.91, 3.625, 9.609], [1.629, 8.667, 6.33], [8.778, 7.89, 10.589], [1.971, 10.252, 11.823], [0.914, 8.632, 9.392], [6.295, 0.0, 12.254], [1.655, 8.47, 7.956], [7.398, 9.168, 8.419], [2.92, 9.104, 11.164], [6.323, 1.202, 11.242], [4.649, 6.298, 13.696], [3.836, 0.393, 6.188], [2.869, 3.189, 7.418], [6.24, 8.103, 13.291], [0.127, 3.354, 7.722], [5.012, 7.349, 12.513], [7.943, 5.652, 6.139], [7.91, 9.407, 5.319], [10.092, 7.767, 9.641], [6.96, 10.434, 7.499], [1.932, 8.016, 10.507], [5.672, 6.67, 7.782], [6.789, 10.482, 5.878], [5.194, 10.15, 5.638], [0.661, 10.243, 9.641], [3.793, 8.409, 12.329], [5.534, 3.272, 6.544], [0.676, 0.552, 11.098], [0.074, 8.82, 5.842], [6.182, 8.06, 8.478], [6.534, 6.389, 6.451], [7.602, 4.289, 5.267], [2.514, 9.981, 5.936], [3.943, 3.288, 6.188], [5.807, 0.787, 9.735], [9.007, 8.393, 6.045], [0.653, 3.492, 15.583], [3.984, 0.674, 7.793], [2.973, 6.073, 6.357], [8.116, 2.613, 7.17], [3.692, 1.853, 5.434], [0.615, 4.895, 11.579], [1.819, 4.2, 9.46], [9.042, 3.619, 8.017], [3.614, 4.779, 5.534], [7.008, 1.477, 5.234], [5.376, 6.638, 11.105], [8.846, 6.849, 5.492], [3.435, 1.358, 13.169], [8.758, 3.876, 12.362], [8.65, 8.45, 7.643], [5.913, 5.393, 8.751], [4.246, 0.566, 9.389], [7.767, 1.859, 11.031], [8.09, 3.425, 10.994], [3.742, 2.221, 11.851], [6.461, 5.758, 10.267], [9.919, 0.195, 12.012], [6.734, 4.328, 10.897], [7.038, 2.917, 6.004], [7.945, 9.202, 9.962], [1.665, 5.462, 7.108], [3.418, 1.583, 10.335], [0.417, 5.858, 23.76], [3.921, 3.91, 18.072], [0.001, 5.71, 18.302], [8.057, 7.599, 21.751], [5.336, 0.603, 21.946], [0.858, 4.444, 19.554], [8.101, 2.347, 23.706], [9.216, 2.382, 20.097], [0.411, 2.358, 23.765], [5.4, 9.487, 17.389], [2.919, 7.778, 19.495], [8.118, 7.706, 19.571], [2.7, 3.886, 19.649], [0.41, 9.36, 23.766], [6.809, 4.098, 23.333], [5.121, 5.644, 18.207], [9.141, 9.392, 20.175], [5.346, 5.748, 16.312], [3.8, 5.799, 19.986], [6.743, 6.134, 19.376], [8.057, 4.096, 21.748], [8.101, 9.344, 23.712], [5.336, 4.103, 21.943], [1.559, 7.609, 23.337], [0.086, 0.606, 21.949], [7.988, 0.529, 19.508], [2.807, 7.614, 21.75], [4.08, 9.381, 20.208], [8.42, 10.097, 15.097], [8.057, 0.595, 21.753], [5.336, 7.606, 21.945], [6.438, 8.422, 16.046], [2.817, 0.43, 19.62], [0.084, 7.608, 21.95], [4.221, 2.354, 22.232], [6.807, 7.599, 23.336], [1.876, 2.449, 15.539], [4.127, 0.586, 18.094], [1.557, 0.608, 23.34], [8.106, 5.843, 23.706], [9.472, 2.353, 22.235], [9.832, 2.493, 15.966], [5.66, 2.352, 23.76], [2.852, 9.36, 23.71], [4.086, 2.322, 20.148], [1.768, 2.063, 19.128], [7.796, 4.135, 19.612], [6.244, 6.757, 14.922], [8.33, 1.171, 16.16], [9.371, 7.499, 17.959], [1.639, 6.812, 18.342], [5.312, 2.289, 18.445], [2.808, 4.106, 21.747], [2.857, 5.858, 23.701], [2.855, 2.361, 23.709], [9.474, 5.852, 22.234], [6.734, 2.183, 19.844], [6.878, 1.827, 14.914], [1.098, 9.791, 15.371], [9.47, 9.355, 22.238], [6.806, 0.598, 23.337], [1.739, 9.404, 19.075], [5.664, 5.852, 23.757], [4.224, 5.855, 22.228], [8.995, 4.223, 18.098], [0.086, 4.103, 21.949], [9.227, 5.91, 20.096], [6.688, 0.892, 17.556], [1.562, 4.106, 23.335], [4.22, 9.356, 22.236], [5.659, 9.351, 23.764], [2.807, 0.612, 21.754], [6.384, 3.983, 18.141], [9.211, 7.699, 12.147], [0.094, 8.815, 16.856], [7.837, 5.713, 14.338], [7.346, 3.727, 14.407], [6.878, 9.243, 18.953], [0.803, 4.337, 16.988], [2.759, 0.681, 14.955], [9.275, 0.752, 17.991], [1.865, 7.009, 14.135], [10.427, 2.601, 18.291], [6.366, 10.11, 14.238], [5.349, 2.395, 11.818], [9.784, 5.583, 12.944], [4.414, 7.77, 18.088], [10.306, 9.288, 13.566], [0.308, 4.535, 14.443], [4.618, 10.255, 15.621]]}, "structure_after_r2SCAN": {"cell_angstrom": [10.5, 10.5, 29.0], "elements": "O O Si O O Si O O O O Si Si O Si O O Si Si Si O Si O O O Si Si O O O O Si Si O O O O Si O O O O O Si O Si Si O Si O O O O Si O O O O O O O O Si O Si Si Si O O Si O O O O O Hf O O O O O O Hf Hf Hf Hf O Hf Hf O O O O O O O Hf O Hf O O O O O O Hf O Hf Hf O O Hf O Hf O O O O O Hf Hf Hf O O Hf O O O Hf O O O Hf Hf O O Hf O O O O Hf Hf O O O O Hg O Hg O O Yb O Hg Yb Yb O Yb O Hg O O", "tags": "100111001101111001110010100101000110100000010100001100010110011111110101211221212111122111112222212112211222112221221111111122221112212212112222111111111111111111", "positions_angstrom": [[2.96, 3.477, 11.838], [4.109, 6.675, 7.363], [1.584, 4.051, 7.886], [0.855, 2.138, 10.955], [7.812, 6.536, 10.31], [1.531, 3.653, 10.973], [2.352, 7.379, 5.61], [8.678, 5.124, 7.503], [3.839, 9.545, 9.942], [8.905, 3.641, 9.613], [1.629, 8.667, 6.33], [8.772, 7.839, 10.585], [1.96, 10.239, 11.805], [0.866, 8.582, 9.358], [6.396, -0.16, 12.214], [1.655, 8.47, 7.956], [7.398, 9.168, 8.419], [2.88, 9.065, 11.138], [6.398, 1.07, 11.23], [4.432, 6.109, 13.606], [3.836, 0.393, 6.188], [2.869, 3.189, 7.418], [6.075, 7.889, 13.333], [0.127, 3.354, 7.722], [4.864, 7.24, 12.463], [7.943, 5.652, 6.139], [7.91, 9.407, 5.319], [10.064, 7.681, 9.6], [6.96, 10.434, 7.499], [1.875, 7.991, 10.502], [5.672, 6.67, 7.782], [6.789, 10.482, 5.878], [5.194, 10.15, 5.638], [0.609, 10.198, 9.638], [3.688, 8.33, 12.338], [5.534, 3.272, 6.544], [0.666, 0.515, 11.066], [0.074, 8.82, 5.842], [6.182, 8.06, 8.478], [6.534, 6.389, 6.451], [7.602, 4.289, 5.267], [2.514, 9.981, 5.936], [3.943, 3.288, 6.188], [5.828, 0.7, 9.738], [9.007, 8.393, 6.045], [0.633, 3.3, 15.518], [3.984, 0.674, 7.793], [2.973, 6.073, 6.357], [8.116, 2.613, 7.17], [3.692, 1.853, 5.434], [0.797, 4.824, 11.801], [1.789, 4.204, 9.485], [9.042, 3.619, 8.017], [3.614, 4.779, 5.534], [7.008, 1.477, 5.234], [5.283, 6.537, 11.085], [8.846, 6.849, 5.492], [3.49, 1.24, 13.2], [8.796, 3.878, 12.314], [8.65, 8.45, 7.643], [5.913, 5.393, 8.751], [4.267, 0.503, 9.368], [7.793, 1.829, 11.015], [8.068, 3.403, 10.972], [3.814, 2.066, 11.868], [6.432, 5.707, 10.26], [9.878, 0.188, 11.977], [6.689, 4.28, 10.928], [7.038, 2.917, 6.004], [7.962, 9.162, 9.969], [1.665, 5.462, 7.108], [3.453, 1.526, 10.338], [0.348, 5.656, 23.641], [3.857, 3.717, 17.976], [-0.118, 5.541, 18.247], [7.988, 7.398, 21.632], [5.267, 0.402, 21.827], [0.805, 4.239, 19.427], [8.032, 2.146, 23.586], [9.162, 2.156, 19.995], [0.342, 2.156, 23.646], [5.334, 9.272, 17.397], [2.87, 7.571, 19.422], [8.027, 7.52, 19.484], [2.644, 3.691, 19.563], [0.34, 9.159, 23.647], [6.74, 3.897, 23.214], [5.047, 5.426, 18.106], [9.066, 9.204, 20.048], [5.25, 5.57, 16.178], [3.734, 5.611, 19.856], [6.659, 5.93, 19.274], [7.988, 3.895, 21.628], [8.032, 9.142, 23.592], [5.267, 3.902, 21.824], [1.49, 7.408, 23.218], [0.017, 0.404, 21.83], [7.966, 0.361, 19.426], [2.738, 7.413, 21.631], [3.999, 9.179, 20.083], [8.348, 9.995, 15.082], [7.988, 0.394, 21.634], [5.267, 7.405, 21.826], [6.414, 8.201, 16.046], [2.784, 0.258, 19.529], [0.015, 7.407, 21.831], [4.152, 2.153, 22.113], [6.738, 7.398, 23.217], [1.816, 2.217, 15.494], [4.095, 0.394, 17.994], [1.488, 0.407, 23.221], [8.037, 5.642, 23.587], [9.403, 2.151, 22.115], [9.734, 2.431, 15.703], [5.591, 2.15, 23.641], [2.783, 9.158, 23.591], [4.032, 2.119, 20.03], [1.73, 1.876, 19.027], [7.711, 3.963, 19.521], [6.261, 6.62, 14.947], [8.26, 1.074, 16.113], [9.245, 7.276, 17.882], [1.514, 6.674, 18.302], [5.278, 2.1, 18.358], [2.738, 3.905, 21.628], [2.788, 5.657, 23.582], [2.786, 2.16, 23.59], [9.405, 5.651, 22.115], [6.687, 2.011, 19.739], [6.777, 1.69, 14.88], [1.228, 9.354, 15.3], [9.401, 9.154, 22.118], [6.737, 0.397, 23.218], [1.705, 9.239, 18.912], [5.594, 5.651, 23.638], [4.155, 5.654, 22.109], [8.93, 4.018, 18.018], [0.017, 3.902, 21.83], [9.147, 5.71, 19.986], [6.662, 0.709, 17.479], [1.493, 3.904, 23.216], [4.151, 9.154, 22.116], [5.59, 9.15, 23.644], [2.738, 0.411, 21.634], [6.313, 3.8, 18.028], [9.276, 7.621, 12.122], [0.24, 8.718, 17.074], [7.897, 5.61, 14.397], [7.34, 3.591, 14.4], [6.79, 9.065, 18.892], [0.703, 4.2, 16.87], [2.768, 0.43, 14.907], [9.25, 0.61, 17.871], [2.649, 5.018, 13.828], [10.393, 2.442, 18.27], [6.336, 9.975, 14.221], [5.416, 2.243, 11.853], [9.737, 5.631, 12.923], [4.359, 7.544, 18.01], [10.436, 9.679, 13.675], [0.631, 4.443, 14.326], [4.597, 10.012, 15.574]]}, "run_times": ["melt and quench of 2 cells with the learned potential PET-MAD, 64 runs (162 atoms): 2,066 to 5,110 s each on 4 vCPUs (AMD EPYC, Intel Xeon).", "r²SCAN relaxation in VASP, 114 runs (162 atoms): 1,235 to 19,064 s each on 16 vCPUs (AMD EPYC, Intel Xeon).", "HSE06 single point in VASP, 3 runs (162 atoms): 1,603 to 1,974 s each on 16 vCPUs (AMD EPYC)."]}